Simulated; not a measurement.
{"formula": "ZnFeSn2O6", "space_group": "P1", "property": "band gap", "method": {"name": "HSE06, without phonons or spin–orbit coupling, but for the values that name the coupling", "program": "dft", "known_error": "In our tests on 44 magnetic insulators of 3d metals, HSE06 missed the measured gap, mostly an edge of absorption, by 0.7 eV on average, and was usually too wide."}, "notes": ["Those differ slightly, which adds to the error of any difference between the runs, and can by itself fail a check.", "Whether the gap is direct is judged in the zone of the magnetic cell, which is twice as large as the crystal's primitive cell and folds its bands.", "That is with the moments along c, and is only an estimate, since a magnet's band edges may be other states in the two methods.", "The remaining notes are on the crystal's structure and ground state.", "r²SCAN+U can choose the wrong magnetic order, or give one to a crystal that really has none.", "With a U, an order of the d orbitals can distort a crystal far more than it really does."], "caution": "The crystal's structure or ground state is in some doubt; see the notes after the results.", "structure": {"cell": {"a": 5.286, "b": 5.332, "c": 5.591, "alpha": 91.9, "beta": 116.69, "gamma": 119.45}, "sites": [["Zn", "1a", 0, 0, 0], ["Fe", "1a", 0.4547, 0.7175, 0.178], ["Sn", "1a", 0.0335, 0.5078, 0.5464], ["Sn", "1a", 0.4326, 0.2068, 0.645], ["O", "1a", 0.2329, 0.797, 0.3567], ["O", "1a", 0.2347, 0.9177, 0.8388], ["O", "1a", 0.527, 0.601, 0.8465], ["O", "1a", 0.5495, 0.4022, 0.3572], ["O", "1a", 0.9176, 0.3042, 0.8366], ["O", "1a", 0.9525, 0.1221, 0.3519]], "relaxed_in": "r²SCAN+U (U = 2.5 eV on Fe)", "starting_structure": "a calculated one, made by putting other elements into a structure from the Materials Project or the Crystallography Open Database and relaxing it with the learned potential PET-OMat"}, "values": {"band_gap_eV": 1.15, "gap_type": "direct", "least_direct_gap_eV": 1.15, "band_gap_with_spin_orbit_eV": 1.15, "sizes_of_the_largest_moments_within_atomic_spheres_μB": {"Fe": 3.42}}, "ground_state": {"method": "r²SCAN+U", "program": "dft", "energy_above_hull_meV_per_atom": 42, "band_gap_eV": 0.67, "band_gap_with_spin_orbit_eV": 0.67, "magnetic_order": "antiferromagnetic", "kind_of_order_is_decided_in_this_method": false}, "notes_on_the_results": {"notes": ["Spin–orbit coupling doesn't change the gap in r²SCAN+U on this structure, and so is taken not to change HSE06's.", "The remaining notes are on the crystal's structure and ground state.", "The crystal's relaxation began in space group R3 with 10 atoms in the primitive cell, and didn't keep that symmetry.", "The lowest calculated mixture of competing phases rests on the fitted energy of Fe, with which that metal's compounds are usually off by 0.1 eV for each of its atoms, and seldom by over 0.3. Alloys and other metal-rich compounds of Fe are left out in r²SCAN+U, and one of them might lower the mixture.", "The magnetic order is undecided, since the lowest states are too close to rank with confidence.", "The gap depends on the order: in r²SCAN+U and on the same k-points, another state, with a net moment of 4.0 μB per formula unit, has a gap that is 0.08 eV narrower."]}, "run_times": {"this_property": ["HSE06 single point with band energies (20 atoms, 32 k-points, bands at 2 k-points, spin-polarised): 92 s on 16 vCPUs (AMD EPYC).", "PBEsol+U single point, 2 runs (20 atoms, 12 k-points, spin-polarised): 14 to 17 s each on 4 vCPUs (AMD EPYC).", "PBEsol+U search for the lowest filling of the orbitals (20 atoms, 12 k-points, spin-polarised, light settings): 59 s on 4 vCPUs (AMD EPYC).", "HSE06 single point with band energies (20 atoms, 32 k-points, bands at 2 k-points, spin-polarised): 9.6 min on 16 vCPUs (AMD EPYC).", "Together these used 3.1 vCPU-hours."]}}